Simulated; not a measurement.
{"defect": "interstitial H", "place": "0.4 Å into the amorphous SiO₂ from interface 2, Ge(001) under SiO₂", "stack": "SiO₂ on Ge(001)", "series": ["interstitial H in a stack of SiO₂ on Ge(001), by its depth at interface 2, Ge(001) under SiO₂"], "model": "The clean cell has 201 atoms and is 11.4 × 11.4 Å in the plane. It repeats 17 Å of Ge and 12 Å of amorphous SiO₂, with no vacuum. In the plane the Ge has r²SCAN's lattice constant (a = 5.677 Å). The film is one small, fully bonded network of about 2.2 g/cm³, which stands in for the glass. The channel's atoms with one, two and three bonds to O number 2, 5 and 0 at interface 1, and 2, 6 and 0 at interface 2. The cell is one of 48 networks that were annealed by switching bonds under a model of springs, with four H atoms on chosen sorts of site. The learned potential PET-MAD relaxed the lowest, and r²SCAN chose among eight for a low energy, a clean gap, a small field in the channel and a usual density. The cell was aged until 47 anneals and pushes with PET-MAD proposed nothing that r²SCAN put 0.01 eV lower. r²SCAN then relaxed its atoms and its period. A real interface has many local structures, and this is only one.", "method": "Plane-wave PAW DFT in our DFT code, with waves that fade out about a cutoff of 510 eV and end at 561, the one k-point (¼, ¼, ¼) and 0.01 eV of Gaussian smearing. The meta-GGA r²SCAN and the screened hybrid HSE06 each relaxed all the atoms, at a fixed lattice. The learned potential PET-MAD, which knows no charge, relaxed 74 starts near this site and proposed 32 forms. Rough neutral single points, and then the relaxed states' orbitals, suggested which charges could be stable with the Fermi level between about -1.6 and 2.5 eV on HSE06's scale below. No charge past ±4 was tried, nor past ±2 in a cell that differs from the clean one only by an O atom or an added H. r²SCAN relaxed the likeliest forms, and some that were built by rule, with the charge +1, 0 or −1. In each charge that it held, it also relaxed any new form among the lowest two that another learned potential found from those forms and 32 or more distortions. That search had two rounds, whose starts and forms are counted together, repeats included. The second had more and other distortions, and handed up to twice as many forms to r²SCAN. HSE06 relaxed the lowest of them and further starts, with the charge +1, 0 or −1. Each charge's lowest state was then solved again, in every functional, with a free spin and a search for lower electronic states. A charge counts only if it stays at the defect. Its periodic images are removed by this study's own solution of Komsa and Pasquarello's model, with a Gaussian charge and a fitted dipole between layers of calculated permittivity, lined up at the far atoms. As a check, HSE06 relaxed each state again in a cell of twice the area, without that search. A layer's band edges are calculated apart, in the same functional on a k-mesh, and lined up by the potential at its inner atoms. They are the bulk material's, and lack a thin layer's confinement, though a monolayer's are those of the lone sheet. A crystal's have r²SCAN's shift from spin–orbit coupling, which nothing else has, and a glass's lie in the tails of its bands. No energy has vibrations or temperature.", "known_errors": "Against 10 measured levels of dangling bonds at Si and SiC under SiO₂, HSE06 was 0.58 eV off on average (28% of the gap). That failed our check, as it did no better between like cases than predicting no change. On Si its +1/0 levels were on average 0.31 eV too low (28%), and its 0/−1 levels 0.13 eV too high (12%). On SiC those of a C adatom over a second-layer C, which may not be the measured centre, were 2.01 eV too high (62%). Against 46 measured levels of main-group defects in bulk crystals, placed in the middle of such stacks' channels, HSE06 gave a value for 43, and was 0.13 eV off on average (7% of the gap). That missed our marks, but beat predicting no change between like cases. Against 24 measured levels of transition metals placed likewise, HSE06 was 0.18 eV off on average (13% of the gap). That passed our check. Against 9 measured levels in insulators, which are less surely assigned, HSE06 gave a value for 7, and was 0.54 eV off on average (8% of the insulator's calculated gap), mostly too low. That missed our marks, but beat predicting no change between like cases. Against 36 measured valence offsets at insulators, HSE06 was 0.73 eV off on average (36% of their size), mostly too low. That missed our marks, but beat predicting no change between like cases. HSE06's isotropic hyperfine couplings were a median of 22% from 9 measured ones. That missed our marks, but beat predicting no change between like cases. A 4×4 k-mesh moved r²SCAN's formation energies of seven defects by up to 0.03 eV (about 1%) in a stack on Si that is 12 Å wide, and a Si vacancy's by 0.18 eV (about 5%) in one of 11 Å. The search for forms had one round unless the method says two, and it can miss a lower one, above all in a glass. After one round, a harder search put some charge over 0.1 eV lower in r²SCAN in 18 of 70 random defects, by 0.55 eV on average (19% of those formation energies) and up to 1.3. After two, a third round did so in 8 of 50 others, by 0.47 eV on average (23% of those formation energies) and up to 1.0. A state with fewer than two unpaired electrons had our DFT code's light search for lower electronic states, and its standard one lowered none of 180 such states. In 139 defects, VASP's r²SCAN levels on the same structures differed by 0.02 eV on average (0.8% of the first layer's HSE06 gap).", "notes": ["In HSE06 these atoms have left their sites in the clean stack, by up to 2.4 Å: in charge −1, O150. The energies and levels of such a charge include that rearrangement.", "In HSE06's charge −1 the defect's rebonding has left Ge7 short of a bond, about 4 Å away and 0.5 Å into the Ge from interface 2, Ge(001) under SiO₂. A carrier on such an atom counts as staying at the defect, but the place given and the model of the images don't follow it there. ", "In HSE06's charge 0 and −1 the H is no atom or hydride, but still a proton on an anion, and each electron beyond charge +1 lies on the stack's own atoms beside it.", "The defect may have further levels in its own layer's wider gap, since a charge whose orbital lies in the bands of Ge can't be kept on it here.", "In charge −1 it lies 2.6 Å into the amorphous SiO₂ from interface 2, Ge(001) under SiO₂.", "At a level outside the gap of Ge, one of the two charges would in time give its carrier to those bands. It stays at the defect here, since this thin cell's gap is wider or its own atoms hold it."], "conventions": "Edges, levels and orbitals count from each functional's own valence edge of Ge, where that layer comes nearest to the defect. A formation energy has the Fermi level there, and exchanges atoms with H₂ molecules. Atoms keep their numbers in the clean stack. The near atoms' places count from the defect's centre, with z across the layers. Each is at its periodic image nearest that, so a bond may cross the cell's edge. An IAO charge is an atom's charge in our DFT code's intrinsic atomic orbitals. A distortion includes any shift of whole layers against each other, which so small a cell can exaggerate.", "band_edges_eV": {"HSE06": {"Ge": {"valence": 0.0, "conduction": 0.67}, "amorphous SiO₂": {"valence": -3.75, "conduction": 3.72}}, "HISS": {"Ge": {"valence": 0.0, "conduction": 0.93}, "amorphous SiO₂": {"valence": -4.26, "conduction": 4.28}}, "TASK": {"Ge": {"valence": 0.0, "conduction": 0.73}, "amorphous SiO₂": {"valence": -3.4, "conduction": 5.1}}, "r²SCAN": {"Ge": {"valence": 0.0, "conduction": 0.26}, "amorphous SiO₂": {"valence": -3.08, "conduction": 3.29}}, "G₀W₀ from HSE06, in the bulk crystal, on HSE06's scale, with no like correction to the defect's levels": {"known_error": "G₀W₀'s edges aren't shown to be better than the hybrids'.", "Ge": {"valence": -0.51, "conduction": 0.27}}}, "lowest held charges as the Fermi level rises through the gap of Ge": {"HSE06": ["+1", "−1"], "HISS": ["+1", "−1"], "TASK": ["+1", "−1"], "r²SCAN": ["+1"]}, "charge_transition_levels": [{"charges": "+1/0", "eV": {"HSE06": 0.96, "HISS": 1.15, "TASK": 0.73, "r²SCAN": 0.67}, "against Ge": {"over the conduction edge": ["HSE06", "HISS", "TASK", "r²SCAN"]}, "in_HSE06": {"both_charges_can_be_the_lowest": false, "mass_weighted_distortion_angstrom_root_u": 7.5, "note": "The two charges differ in their bonds, so the distortion and any relaxation energy include that rebonding, which may have a barrier.", "from the edges of Ge, eV": {"over_valence": 0.96, "under_conduction": -0.29}, "from the edges of amorphous SiO₂, eV": {"over_valence": 4.71, "under_conduction": 2.76}, "eV in a cell of twice the area": 0.98}}, {"charges": "+1/−1", "eV": {"HSE06": 0.52, "HISS": 0.77, "TASK": 0.33, "r²SCAN": 0.27}, "against Ge": {"in the gap": ["HSE06", "HISS", "TASK"], "over the conduction edge": ["r²SCAN"]}, "in_HSE06": {"both_charges_can_be_the_lowest": true, "mass_weighted_distortion_angstrom_root_u": 13.6, "note": "The two charges differ in their bonds, so the distortion and any relaxation energy include that rebonding, which may have a barrier.", "from the edges of Ge, eV": {"over_valence": 0.52, "under_conduction": 0.15}, "from the edges of amorphous SiO₂, eV": {"over_valence": 4.27, "under_conduction": 3.2}, "eV in a cell of twice the area": 0.55}}, {"charges": "0/−1", "eV": {"HSE06": 0.08, "HISS": 0.38, "TASK": -0.08, "r²SCAN": -0.13}, "against Ge": {"in the gap": ["HSE06", "HISS"], "under the valence edge": ["TASK", "r²SCAN"]}, "in_HSE06": {"both_charges_can_be_the_lowest": false, "mass_weighted_distortion_angstrom_root_u": 16.4, "note": "The two charges differ in their bonds, so the distortion and any relaxation energy include that rebonding, which may have a barrier.", "from the edges of Ge, eV": {"over_valence": 0.08, "under_conduction": 0.58}, "from the edges of amorphous SiO₂, eV": {"over_valence": 3.84, "under_conduction": 3.63}, "at the fixed atoms of charge 0": {"vertical_level_eV": 0.73, "relaxation_energy_eV": 0.65}, "eV in a cell of twice the area": 0.12}}], "U = E(q+1) + E(q−1) − 2E(q), in eV, by q": {"0": {"HSE06": -0.87, "HISS": -0.77, "TASK": -0.81, "r²SCAN": -0.79}}, "charge_states": [{"charge": "+1", "formation_energy_eV": {"HSE06": -0.05, "HISS": -0.19, "r²SCAN": 0.21}, "in_HSE06": {"net_spin_moment_mu_B": 0, "atoms": [{"atom": "H202", "bonds_angstrom": {"O155": 0.968}, "iao_charge": 0.43}], "new_bonds_angstrom": {"O155–H202": 0.97}, "largest_move_of_a_host_atom_angstrom": {"within 5 Å": 0.17, "beyond": 0.06}, "included_correction_for_periodic_images_eV": 0.07, "near_atoms_angstrom": {"H202": [0.1, 0.21, -0.17], "O155": [-0.14, 0.35, 0.76], "Ge6": [-1.36, -1.06, 1.29], "O142": [-1.41, -1.6, -0.38], "Ge3": [1.07, 1.57, 1.59], "O187": [1.88, 1.99, 0.09], "Si127": [-2.24, -1.22, -1.73], "O143": [-1.2, -0.76, -2.88], "O183": [-3.28, -0.01, -1.35], "Ge9": [-0.09, -2.62, 2.67], "Ge12": [2.59, 0.12, 2.8], "H101": [-1.79, 3.0, -1.67], "Ge16": [-3.12, 0.18, 2.53], "H99": [3.83, -1.27, -0.05], "Ge2": [3.49, -1.65, 1.39], "Ge11": [-0.38, 3.29, 2.54], "Ge1": [1.85, -3.49, 1.44]}}, "change of HSE06's formation energy in a cell of twice the area, eV": 0.02, "higher_forms_without_the_electronic_search": {"HSE06": [{"eV_higher": 0.34, "net_spin_moment_mu_B": 0, "new_bonds_angstrom": {"Si100–O184": 1.75, "H101–H202": 0.75}, "broken_bonds_angstrom": {"Si100–H101": 3.62}}], "r²SCAN": [{"eV_higher": 0.18, "net_spin_moment_mu_B": 0, "new_bonds_angstrom": {"Si100–O184": 1.74, "H101–H202": 0.74}, "broken_bonds_angstrom": {"Si100–H101": 3.66}}, {"eV_higher": 0.29, "net_spin_moment_mu_B": 0, "new_bonds_angstrom": {"O142–H202": 0.97}}, {"eV_higher": 0.36, "net_spin_moment_mu_B": 0, "new_bonds_angstrom": {"O150–H202": 1.02}}, {"eV_higher": 0.48, "net_spin_moment_mu_B": 0, "new_bonds_angstrom": {"O183–H202": 1.05}}, {"eV_higher": 0.56, "net_spin_moment_mu_B": 0, "new_bonds_angstrom": {"Ge8–O150": 1.98, "Si100–H202": 1.45}, "broken_bonds_angstrom": {"Ge8–Si100": 3.1}}, {"eV_higher": 0.6, "net_spin_moment_mu_B": 0, "new_bonds_angstrom": {"Ge8–H101": 1.77, "Si100–H202": 1.47}, "broken_bonds_angstrom": {"Ge8–Si100": 3.02}}]}}, {"charge": "0", "formation_energy_eV": {"HSE06": 0.91, "HISS": 0.96, "r²SCAN": 0.87}, "in_HSE06": {"net_spin_moment_mu_B": 1, "atoms": [{"atom": "H202", "bonds_angstrom": {"O155": 0.963}, "iao_charge": 0.4}, {"atom": "Ge6", "bonds_angstrom": {"O142": 1.798, "Ge9": 2.433, "Ge16": 2.493}, "bond_angles_degrees": [110.4, 110.5, 124.0], "iao_charge": 0.54, "iao_charge_in_the_clean_stack": 0.94}, {"atom": "O155", "bonds_angstrom": {"H202": 0.963, "Ge3": 1.783}, "bond_angles_degrees": [115.3], "iao_charge": -0.81, "iao_charge_in_the_clean_stack": -0.81}], "new_bonds_angstrom": {"O155–H202": 0.96}, "broken_bonds_angstrom": {"Ge6–O155": 2.78}, "largest_move_of_a_host_atom_angstrom": {"within 5 Å": 0.99, "beyond": 0.08}, "hirshfeld_spins": {"Ge6": 0.42, "Ge16": 0.1, "Ge9": 0.08}, "hyperfine_couplings_MHz": [{"atom": "Ge6", "isotope": "Ge-73", "isotropic": -199.4, "principal_values": [-241.9, -178.5, -177.8]}, {"atom": "Ge16", "isotope": "Ge-73", "isotropic": -58.2, "principal_values": [-67.3, -54.5, -52.7]}, {"atom": "Ge9", "isotope": "Ge-73", "isotropic": -29.9, "principal_values": [-36.4, -27.3, -26.1]}, {"atom": "O142", "isotope": "O-17", "isotropic": -14.9, "principal_values": [-36.1, -4.9, -3.8]}], "localised_orbitals": [{"eV": 0.82, "spin": "down", "filling": 0.0, "share_on_the_near_atoms": 0.42, "largest_shares": {"Ge6": 0.21, "Ge16": 0.08, "Ge9": 0.06, "Ge24": 0.05}}], "included_correction_for_periodic_images_eV": 0.0, "near_atoms_angstrom": {"H202": [0.0, 0.0, 0.0], "O155": [-0.26, 0.5, 0.78], "O142": [-1.34, -1.56, -0.42], "Ge3": [1.01, 1.52, 1.5], "Ge6": [-1.89, -1.7, 1.29], "O187": [2.03, 2.01, 0.13], "Si127": [-2.21, -1.22, -1.73], "O143": [-1.2, -0.77, -2.92], "O183": [-3.26, -0.02, -1.37], "Ge9": [-0.13, -2.64, 2.68], "Ge12": [2.54, 0.13, 2.78], "H101": [-1.83, 2.94, -1.63], "Ge16": [-3.09, 0.11, 2.52], "H99": [3.83, -1.32, -0.02], "Ge2": [3.48, -1.66, 1.42], "Ge11": [-0.33, 3.26, 2.53], "Ge1": [1.83, -3.5, 1.48]}}, "change of HSE06's formation energy in a cell of twice the area, eV": 0.04, "higher_forms_without_the_electronic_search": {"HSE06": [{"eV_higher": 0.26, "net_spin_moment_mu_B": 1, "new_bonds_angstrom": {"Si100–H202": 1.46}, "broken_bonds_angstrom": {"Ge8–Si100": 3.07}}], "r²SCAN": [{"eV_higher": 0.08, "net_spin_moment_mu_B": 1, "new_bonds_angstrom": {"O150–H202": 0.98}, "broken_bonds_angstrom": {"Ge7–O150": 2.65}}, {"eV_higher": 0.13, "net_spin_moment_mu_B": 1, "new_bonds_angstrom": {"O150–H202": 0.98}, "broken_bonds_angstrom": {"Ge7–O150": 2.94}}, {"eV_higher": 0.18, "net_spin_moment_mu_B": 1, "new_bonds_angstrom": {"Si100–H202": 1.46}, "broken_bonds_angstrom": {"Ge8–Si100": 3.07}}, {"eV_higher": 0.22, "net_spin_moment_mu_B": 1, "new_bonds_angstrom": {"Ge8–H202": 1.65, "Ge11–H202": 1.81}, "broken_bonds_angstrom": {"Ge8–Ge11": 3.42}}]}}, {"charge": "−1", "formation_energy_eV": {"HSE06": 0.99, "HISS": 1.34, "r²SCAN": 0.74}, "in_HSE06": {"net_spin_moment_mu_B": 0, "atoms": [{"atom": "H202", "bonds_angstrom": {"O150": 0.966}, "iao_charge": 0.4}, {"atom": "Ge7", "bonds_angstrom": {"O165": 1.853, "Ge15": 2.544, "Ge16": 2.553}, "bond_angles_degrees": [92.6, 103.0, 104.3], "iao_charge": 0.34, "iao_charge_in_the_clean_stack": 0.93}, {"atom": "O150", "bonds_angstrom": {"H202": 0.966, "Si100": 1.62}, "bond_angles_degrees": [121.1], "iao_charge": -0.84, "iao_charge_in_the_clean_stack": -0.89}], "new_bonds_angstrom": {"O150–H202": 0.97}, "broken_bonds_angstrom": {"Ge7–O150": 3.36}, "largest_move_of_a_host_atom_angstrom": {"within 5 Å": 2.42, "beyond": 0.21}, "included_correction_for_periodic_images_eV": -0.06, "near_atoms_angstrom": {"O155": [-0.09, 0.28, 0.76], "Ge6": [-1.28, -0.93, 1.27], "O142": [-1.48, -1.67, -0.34], "Ge3": [1.0, 1.43, 1.53], "O187": [2.02, 1.96, 0.19], "Si127": [-2.22, -1.26, -1.7], "O143": [-1.22, -0.87, -2.93], "O150": [-1.67, 2.6, -1.35], "H202": [-1.37, 2.31, -2.22], "O183": [-3.21, 0.01, -1.44], "Ge9": [-0.13, -2.59, 2.66], "Ge12": [2.57, 0.14, 2.84], "Ge16": [-3.14, 0.3, 2.41], "H99": [3.85, -1.28, 0.02], "Ge11": [-0.35, 3.19, 2.55], "Ge2": [3.49, -1.65, 1.46], "Ge1": [1.84, -3.49, 1.51], "Ge7": [-4.16, 2.03, 0.83], "Si100": [-2.4, 4.04, -1.15], "O165": [-5.3, 1.04, -0.26], "H101": [-1.71, 5.08, -1.94], "Ge15": [5.63, 2.92, 2.63]}}, "change of HSE06's formation energy in a cell of twice the area, eV": 0.08, "higher_forms_without_the_electronic_search": {"r²SCAN": [{"eV_higher": 0.04, "net_spin_moment_mu_B": 0, "new_bonds_angstrom": {"O150–H202": 0.97}, "broken_bonds_angstrom": {"Ge7–O150": 3.33}}, {"eV_higher": 0.13, "net_spin_moment_mu_B": 0, "new_bonds_angstrom": {"O155–H202": 0.97}, "broken_bonds_angstrom": {"Ge6–O155": 3.53}}, {"eV_higher": 0.56, "net_spin_moment_mu_B": 0, "new_bonds_angstrom": {"Ge3–H202": 1.53}, "broken_bonds_angstrom": {"Ge3–Ge12": 3.19}}, {"eV_higher": 0.63, "net_spin_moment_mu_B": 0, "new_bonds_angstrom": {"Si100–H202": 1.45}, "broken_bonds_angstrom": {"Ge8–Si100": 2.92}}, {"eV_higher": 0.7, "net_spin_moment_mu_B": 0, "new_bonds_angstrom": {"Ge3–Ge6": 2.54, "O155–H202": 0.97}, "broken_bonds_angstrom": {"Ge3–O155": 2.72}}, {"eV_higher": 0.82, "net_spin_moment_mu_B": 0, "new_bonds_angstrom": {"Ge6–H202": 1.53}, "broken_bonds_angstrom": {"Ge6–Ge9": 3.18}}, {"eV_higher": 1.13, "net_spin_moment_mu_B": 0, "new_bonds_angstrom": {"Ge7–H202": 1.61}}, {"eV_higher": 2.26, "net_spin_moment_mu_B": 0, "new_bonds_angstrom": {"Si127–H202": 1.51}}]}}], "agreement_of_the_functionals": {"formation_energies_of_one_sign": "2 of 3"}, "run_times": ["r²SCAN relaxation in our DFT code, 35 runs (201 to 202 atoms): 65 to 2,305 s each on 16 vCPUs (AMD EPYC, AMD EPYC 9755, Intel Xeon, Intel Xeon 6975P-C).", "search of the defect's forms with the learned potential PET-MAD, 2 runs (202 atoms): 496 to 584 s each on 16 vCPUs (AMD EPYC).", "r²SCAN single point with a search for lower states in our DFT code, 4 runs (201 to 202 atoms): 143 to 514 s each on 16 vCPUs (AMD EPYC, Intel Xeon).", "r²SCAN rough single points on the proposed forms in our DFT code, 7 runs (202 atoms): 107 to 293 s each on 16 vCPUs (AMD EPYC, AMD EPYC 9755, Intel Xeon).", "relaxations with a learned potential, and not DFT, 6 runs (202 atoms): 6 to 16 s each on one shared H100.", "HSE06 relaxation in our DFT code, 4 runs (201 to 202 atoms): 404 to 692 s each on 16 vCPUs (AMD EPYC, AMD EPYC 9755, Intel Xeon 6975P-C).", "HSE06 single point with a search for lower states in our DFT code (201 atoms): 45 s on one H200.", "HSE06 relaxation in our DFT code, 2 runs (202 atoms): 410 to 518 s each on 32 vCPUs (AMD EPYC).", "HSE06 single point with a search for lower states in our DFT code, 5 runs (202 atoms): 699 to 3,393 s each on 32 vCPUs (AMD EPYC, Intel Xeon).", "HISS single point with a search for lower states in our DFT code, 3 runs (202 atoms): 760 to 991 s each on 32 vCPUs (AMD EPYC).", "HISS single point with a search for lower states in our DFT code (201 atoms): 64 s on one H200.", "TASK single point with a search for lower states in our DFT code, 4 runs (201 to 202 atoms): 155 to 495 s each on 16 vCPUs (AMD EPYC, Intel Xeon).", "HSE06 relaxation in our DFT code (402 atoms): 1,641 s on 60 vCPUs (AMD EPYC).", "HSE06 relaxation in our DFT code, 3 runs (403 atoms): 43 to 94 s each on one H100."]}